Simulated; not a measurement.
{"formula": "Hg2Mo2O7", "space_group": "P2/c", "property": "electric field gradients and quadrupole couplings", "method": {"name": "r²SCAN", "program": "dft", "known_error": "These runs use's own PAW data, which differ from the ground state's."}, "notes": ["The gradients are for atoms at rest. Vzz is the tensor's principal value of largest size. A coupling is the size of eQVzz/h, for the isotope's tabulated quadrupole moment Q (Stone, IAEA, INDC(NDS)-0833, 2021). A site's number counts its element's sites in the structure's order.", "Spin–orbit coupling is left out, which can move the gradients at and beside Hg. In our tests it moved some heavy elements' by next to nothing, and Bi's in Bi₂Se₃ by over half.", "We haven't compared a gradient at Hg with measurement, so the known error doesn't cover it.", "The remaining notes are on the crystal's structure and ground state.", "The gap in r²SCAN is typically 20 to 30% too narrow, by our tests."], "caution": "Some of these results are doubtful; see the notes after them.", "structure": {"cell": {"a": 6.028, "b": 3.982, "c": 14.442, "beta": 104.71}, "sites": [["Hg", "4g", 0.1447, 0.1638, 0.0635], ["Mo", "4g", 0.3109, 0.4717, 0.8158], ["O", "2e", 0, 0.4501, 0.25], ["O", "4g", 0.294, 0.467, 0.4312], ["O", "4g", 0.3099, 0.0363, 0.8042], ["O", "4g", 0.3656, 0.4604, 0.1688]], "relaxed_in": "r²SCAN", "starting_structure": "a calculated one from the Materials Project"}, "values": {"sites": {"Hg": {"Vzz_1e21_V_per_m2": -58.4, "asymmetry": 0.11, "Vzz_axis": "towards a neighbouring O", "isotope": "201Hg", "quadrupole_coupling_size_MHz": 546, "highest_NQR_line_MHz": 274}, "Mo": {"Vzz_1e21_V_per_m2": 7.45, "asymmetry": 0.82, "isotope": "95Mo", "quadrupole_coupling_size_MHz": 3.97, "highest_NQR_line_MHz": 1.08}, "O1": {"Vzz_1e21_V_per_m2": 6.5, "asymmetry": 0.1, "isotope": "17O", "quadrupole_coupling_size_MHz": 4.02, "highest_NQR_line_MHz": 1.2}, "O2": {"Vzz_1e21_V_per_m2": 3.04, "asymmetry": 0.89, "isotope": "17O", "quadrupole_coupling_size_MHz": 1.88, "highest_NQR_line_MHz": 0.507}, "O3": {"Vzz_1e21_V_per_m2": -2.46, "asymmetry": 0.36, "isotope": "17O", "quadrupole_coupling_size_MHz": 1.52, "highest_NQR_line_MHz": 0.446}, "O4": {"Vzz_1e21_V_per_m2": 6.47, "asymmetry": 0.72, "isotope": "17O", "quadrupole_coupling_size_MHz": 4.0, "highest_NQR_line_MHz": 1.11}}}, "ground_state": {"method": "r²SCAN", "program": "dft", "energy_above_hull_meV_per_atom": 0, "magnetic_order": "none"}, "notes_on_the_results": {"notes": ["Among the atoms of Hg, Vzz lies along 2 different directions.", "Where the asymmetry is near 1, Vzz's sign and axis say little."]}, "run_times": {"this_property": ["r²SCAN single point with electric field gradients (22 atoms, 120 k-points): 24 s on 4 vCPUs (Intel Xeon)."]}}